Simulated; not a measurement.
{"formula": "Li5AmO6", "space_group": "C2/m", "property": "refractive index and optical absorption", "method": {"name": "r²SCAN by independent particles, moved to HSE06's gap, without excitons, local fields, phonons or spin–orbit coupling", "program": "dft", "known_error": "We have no test on magnets, and in our tests on 54 other crystals with direct gaps over 1.2 eV, it missed the refractive index measured below the gap by 3% on average."}, "notes": ["Spin–orbit coupling, which is left out, splits a partly filled f shell, and may change the gap and this spectrum markedly.", "The onsets share the error of HSE06's gap. We have no test on such magnets, and in our tests on four magnetic dioxides of actinides HSE06 missed the measured gap by 0.3 eV on average.", "The remaining notes are on the crystal's structure and ground state.", "Nearly all the compounds of Am from which the hull is built are copies of like elements' compounds, so a missing competing phase is likelier than usual.", "A partly filled 5f shell has several states in r²SCAN, and a calculation can end in one that is up to 0.1 eV per atom above the lowest, with another gap and another ranking of the magnetic orders. In our tests against measurement, r²SCAN bound trivalent americium too weakly, by about 0.8 eV for each Am atom, and tetravalent by 0.4. So it can make americium divalent where it really isn't.", "r²SCAN puts the filled 5f levels of americium too high and the empty ones too low, so the real gap may be much wider than r²SCAN's, as it was by 1.5 to 2 eV in our tests of three dioxides.", "r²SCAN can choose the wrong magnetic order, or give one to a crystal that really has none."], "caution": "Some of these results are doubtful; see the notes after them.", "values": {"refractive_index_at_long_wavelengths": 2.19, "electronic_permittivity": 4.8, "refractive_index_at_589_nm": 2.44, "refractive_index_at_589_nm_by_polarisation": {"at 29° from c": 2.37, "along b": 2.4, "at 11° from a": 2.54}, "birefringence_at_long_wavelengths": 0.069, "birefringence_at_589_nm": 0.171, "abbe_number": null, "onset_of_direct_absorption_at_1_per_μm_eV": 2.13, "onset_above_band_gap_eV": 0.19, "onset_of_direct_absorption_at_10_per_μm_eV": 3.1, "direct_absorption_at_589_nm_per_μm": 0.57, "efficiency_of_an_ideal_solar_cell_0.5_μm_thick_by_direct_absorption_percent": 15.3}, "structure": {"cell": {"a": 5.114, "b": 9.109, "c": 5.075, "beta": 108.06}, "sites": [["Li", "2a", 0, 0, 0], ["Li", "4g", 0, 0.3111, 0], ["Li", "4h", 0, 0.1731, 0.5], ["Am", "2d", 0, 0.5, 0.5], ["O", "4i", 0.2635, 0, 0.7282], ["O", "8j", 0.2391, 0.3421, 0.7442]], "relaxed_in": "r²SCAN", "starting_structure": "a guess, made by putting other elements into another crystal's structure, with its cell estimated from like compounds, by learned potentials and a fit to DFT's volumes"}, "ground_state": {"method": "r²SCAN", "program": "dft", "energy_above_hull_meV_per_atom": 9, "magnetic_order": "ferromagnetic", "kind_of_order_is_decided_in_this_method": false}, "notes_on_the_results": {"notes": ["Every transition is moved up by 1.69 eV, which makes the least direct gap 2.07 eV, as in HSE06. The band gap in HSE06 is 1.94 eV, and without phonons nothing is absorbed between the two.", "The transition across r²SCAN's least direct gap, at Γ, is forbidden or nearly so: its Kane energy 2|p|²/m is under 0.01 eV. No transition at that point up to 3.0 eV higher has a mean Kane energy of 1 eV.", "Some polarisation reaches 1 per μm at 2.11 eV, and at 2.20 eV all of them do, a spread of 0.09 eV. The first polarisation lies at 8° from a and the last nearly perpendicular to the ab plane, 85° apart.", "Up to 9 eV, the mean ε₂, smoothed by 0.1 eV, has peaks of 1.0 at 2.4 eV, 3.7 at 3.4 eV and 6.0 at 7.1 eV.", "Light of 589 nm lies above the direct gap, so the index there is the real part of a complex one, which we haven't tested and which can change fast with the wavelength. The mean index doesn't rise from 656 nm to 486, where it is 2.33 and 2.27, so it has no Abbe number.", "Sunlight (AM1.5G) offers 15.9 mA/cm² above the band gap of 1.94 eV, of which a film 500 nm thick on a mirror, with no reflection at its front, absorbs 10.2 by direct transitions. With only the radiative loss of a perfect absorber with that gap, a film's efficiency would be 15.3%. That is as uncertain as the absorption near the edge.", "The shift exceeds the gap that it corrects, so the strength of the absorption near the edge is uncertain. Where that absorption is strong, the index is uncertain too, even at long wavelengths. In a magnet one shift for all transitions is crude, and those within an ion's own shell, which colour many such crystals, are missing. With Am, spin–orbit coupling could lower the edge by anything from almost nothing to about 1.2 eV, and no value from this spectrum is corrected for that. If p, d or f levels of Am form a band edge, spin–orbit coupling mixes them, which can brighten a weak or forbidden transition, though not one that parity forbids, and can shrink the spread between polarisations. r²SCAN misplaces the f levels of Am, so the transitions from or to them are unreliable.", "The remaining notes are on the crystal's structure and ground state.", "The ground state's moments on americium are the spins alone, without the orbital moments that spin–orbit coupling brings. The real moments on americium, and their order, may be quite different, or they may vanish.", "The magnetic order is undecided, since the lowest states are too close to rank with confidence.", "The gap depends on the order: in r²SCAN and on the same k-points, another state, with opposed spins and no net moment, has a gap that is 0.20 eV wider.", "Spin–orbit coupling takes the ground state's largest spin moment from 2.28 to 0.21 μB."]}, "run_times": {"this_property": ["HSE06 single point with band energies (12 atoms, 4×4×4 k-mesh, bands at 1 k-point, spin-polarised): 78 s on 16 vCPUs (Intel Xeon).", "PBEsol+U single point, 2 runs (12 atoms, 3×3×3 k-mesh, spin-polarised): 5 to 6 s each on 4 vCPUs (Intel Xeon).", "PBEsol+U search for the lowest filling of the orbitals (12 atoms, 3×3×3 k-mesh, spin-polarised, light settings): 16 s on 4 vCPUs (Intel Xeon).", "HSE06 single point (12 atoms, 4×4×4 k-mesh, spin-polarised): 52 s on 16 vCPUs (Intel Xeon).", "r²SCAN single point with independent-particle optics, 2 runs (12 atoms, 320 k-points, spin-polarised): 34 s (1 k-point for the optics, 26 empty bands) and 2.2 min (41 empty bands, k·p interpolation between the k-points) on 16 vCPUs (Intel Xeon).", "Together these used 81 vCPU-minutes."]}}